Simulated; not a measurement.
{"formula": "Ta2BP", "space_group": "P6_3/mmc", "property": "orbital make-up of the electronic states", "method": {"name": "r²SCAN, with Löwdin's projections of the states", "program": "our DFT code", "known_error": "In our tests on 61 crystals, our DFT code and VASP agreed within 0.05 eV on a centre and 1 point on a share nine times in ten, but another choice of orbitals often changes a share by 10 to 60% of itself, and typically moves a centre by 0.1 eV, or by 0.3 for an early metal's d and 0.7 for a metal's p."}, "notes": ["Our DFT code projects the states on free atoms' orbitals, made orthogonal by Löwdin's method, and our own script averages over energy, so counts and shares are approximate.", "A shell's centre is the mean energy of the middle 80% of its filled states, over all its element's atoms, and its marks are the means around their 10% and 90% points. Its count includes its share of the bonds, so a formally empty shell has one too.", "Energies are from the Fermi level, and states are counted down to −17 eV. A shell may have gaps between its marks, so its centre is a mean and needn't be a level. Weight in a distant band can pull a mark far out, and the centre too.", "Densities of states are of both spins, and are converged to about 5%, except beside narrow peaks and in dips. Those at the Fermi level are averaged over about 0.1 eV, so beside a steep edge they take in its tail.", "The rest of the states lies in shells that aren't named, such as most elements' outer s, or in no orbital, as between the atoms. Most metals' empty p shells aren't projected on, so their neighbours' counts and shares take in part of that weight.", "These states are calculated without spin–orbit coupling, which would split Ta 5d."], "values": {"filled_shells": {"Ta 5d": {"electrons_per_atom": 4.0, "centre_eV": -3.48, "lower_mark_eV": -7.9, "upper_mark_eV": -0.9}, "B 2p": {"electrons_per_atom": 2.6, "centre_eV": -3.42, "lower_mark_eV": -6.1, "upper_mark_eV": -1.8}, "P 3p": {"electrons_per_atom": 3.6, "centre_eV": -4.2, "lower_mark_eV": -6.6, "upper_mark_eV": -1.8}}, "states_at_the_fermi_level_per_eV_per_atom": 0.21, "mean_states_per_eV_per_atom_in_ranges_from_the_fermi_level": {"−1.5 to 0 eV": 0.33, "−0.3 to 0 eV": 0.19, "0 to 0.3 eV": 0.19, "0 to 1.5 eV": 0.26}, "shares_at_the_fermi_level_percent": {"Ta 5d": 83, "B 2p": 6, "P 3p": 6, "the rest": 5}, "states_at_the_fermi_level_per_eV_per_atom_of_its_element": {"Ta 5d": 0.35, "B 2p": 0.052, "P 3p": 0.051}}, "structure": {"cell": {"a": 3.336, "c": 11.59}, "sites": [["Ta", "4f", "1/3", "2/3", 0.6045], ["B", "2a", 0, 0, 0], ["P", "2c", "1/3", "2/3", 0.25]], "relaxed_in": "r²SCAN", "starting_structure": "a calculated one from the Open Quantum Materials Database"}, "ground_state": {"method": "r²SCAN", "program": "our DFT code", "energy_above_hull_meV_per_atom": 22, "magnetic_order": "none"}, "notes_on_the_results": {"notes": ["Within 1.5 eV of the Fermi level the density of states, per eV and atom and averaged over about 0.1 eV, is highest (0.53) at −0.95 eV. It stays above half of that from −1.48 to −0.43 eV. Within 1.5 eV of the Fermi level it is lowest (0.17) at +0.30 eV."]}, "run_times": {"this_property": ["Our DFT code, r²SCAN single point with density of states (8 atoms, 432 k-points, 3,174-point k-mesh for the density of states): 25 s on 4 vCPUs (AMD EPYC)."]}}